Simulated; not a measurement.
{"formula": "SrLaCuGaO5", "space_group": "Cc", "property": "magnetic ground state among collinear orders", "method": {"name": "r²SCAN+U (U = 3 eV on Cu)", "program": "dft", "known_error": "It can choose the wrong order, or give one to a crystal that really has none, and on three antiferromagnets of divalent Cu in our tests, r²SCAN with a U made the strongest coupling 1.3 to 1.9 times the measured one. Its competing phases and elements may have used any of our builds. Put on one zero, their energies agreed within 0.13 meV per atom in nine of ten, but about one magnetic run in fifty ended in another state."}, "notes": ["The moments are spins alone, and a site's is that within a sphere whose radius is about 0.4 of its atom's shortest bond.", "In our tests on ten oxides and oxychlorides of divalent Cu, the gap in r²SCAN with a U missed measured ones by 0.4 eV on average, and was from 1.0 too narrow to 0.4 too wide."], "caution": "Some of these results are doubtful; see the notes after them.", "values": {"magnetic_order": "antiferromagnetic", "kind_of_order_is_decided_in_this_method": true, "net_moment_μB_per_formula_unit": 0.0, "site_moments_μB": {"Cu": [0.6, -0.6]}, "list_of_orders": [{"order": "the ground state's order (spins opposed in all of the Cu–Cu pairs at 3.85 Å, all at 3.88 Å and all at 8.24 Å)", "energy_meV_per_magnetic_atom": -167}, {"order": "spins opposed in all of the Cu–Cu pairs at 3.85 Å, all at 3.88 Å and none at 8.24 Å", "energy_meV_per_magnetic_atom": -167}, {"order": "spins opposed in none of the Cu–Cu pairs at 3.85 Å, all at 3.88 Å and half at 8.24 Å", "energy_meV_per_magnetic_atom": -108}, {"order": "spins opposed in half of the Cu–Cu pairs at 3.85 Å, half at 3.88 Å and half at 8.24 Å", "energy_meV_per_magnetic_atom": -102}, {"order": "parallel spins", "energy_meV_per_magnetic_atom": 0}]}, "structure": {"cell": {"a": 17.327, "b": 5.557, "c": 5.352, "beta": 107.68}, "sites": [["Sr", "4a", 0, 0.2343, 0], ["La", "4a", 0.2144, 0.267, 0.2107], ["Cu", "4a", 0.1062, 0.2482, 0.6058], ["Ga", "4a", 0.3614, 0.1829, 0.822], ["O", "4a", 0.1111, 0.4947, 0.3562], ["O", "4a", 0.1222, 0.001, 0.8731], ["O", "4a", 0.2633, 0.318, 0.7993], ["O", "4a", 0.3544, 0.1266, 0.4642], ["O", "4a", 0.4621, 0.2948, 0.9829]], "relaxed_in": "r²SCAN+U (U = 3 eV on Cu)", "starting_structure": "a calculated one from the Materials Project"}, "ground_state": {"method": "r²SCAN+U", "program": "dft", "energy_above_hull_meV_per_atom": 3}, "notes_on_the_results": {"notes": ["By their coarse meshes of k-points, the list's energies can be several meV off.", "Spins are opposed in all of the Cu–Cu pairs at 3.84 Å and in all at 3.87 Å. The spins form alternating (110) layers, 2.7 Å apart. The pairs that O bridges at over 140° are Cu–O–Cu at 3.84 Å (164°) and 3.87 Å (175°), all opposed.", "This is the lowest state found from ten collinear starts. The list's distances and energies, per Cu, are from rougher runs with fewer k-points, on the structure relaxed from parallel spins. With the two compared states relaxed and with the full k-points, this state lies 173 meV per Cu below parallel spins. The list leaves out further states, from −93 up. In the list, the state at 0 is a metal.", "The electrons with a U may settle in several states, and this is the lowest that a search found in this cell."]}}